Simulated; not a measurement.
{"formula": "ScMn6Ge6", "space_group": "P6/mmm", "property": "plasma frequency and Fermi velocity", "method": {"name": "r²SCAN", "program": "The DFT code and BoltzTraP2 26.3.1", "known_error": "In our tests on 28 metals, its plasma frequencies missed the measured ones by 13% in the median and were mostly too high, most of all in the magnets Fe and FeSn, at 1.7 and 2.6 times the measured."}, "notes": ["BoltzTraP2 interpolated the bands from 148 irreducible k-points. The sums over the Fermi surface are at 300 K, without spin–orbit coupling. The plasma frequency is Drude's, unscreened. All electrons are taken to have one mean free path λ, which isn't calculated. Correlations that make electrons heavier are left out.", "These are the figures of the magnetic order that is given, and can change much with that order.", "The remaining notes are on the crystal's structure and ground state.", "r²SCAN can give a metal moments that are too large, or that the real one lacks, and can choose the wrong order."], "structure": {"cell": {"a": 5.125, "c": 8.086}, "sites": [["Sc", "1a", 0, 0, 0], ["Mn", "6i", 0.5, 0, 0.2502], ["Ge", "2c", "1/3", "2/3", 0], ["Ge", "2d", "1/3", "2/3", 0.5], ["Ge", "2e", 0, 0, 0.3388]], "relaxed_in": "r²SCAN", "starting_structure": "a measured one from the Crystallography Open Database"}, "values": {"plasma_frequency_eV": 2.06, "rms_fermi_velocity_1e5_m_per_s": 3.23, "resistivity_times_mean_free_path_1e-16_ohm_m2": 39.2, "lowest_plasma_frequency_eV": 1.29, "highest_plasma_frequency_eV": 2.35, "resistivity_times_mean_free_path_along_best_axis_1e-16_ohm_m2": 30.6, "resistivity_times_mean_free_path_along_worst_axis_1e-16_ohm_m2": 90.5}, "ground_state": {"method": "r²SCAN", "program": "dft", "energy_above_hull_meV_per_atom": 3, "magnetic_order": "antiferromagnetic"}, "notes_on_the_results": {"notes": ["The plasma frequency is 2.35 eV in the ab plane and 1.29 along c, with a root mean square of 2.06.", "The resistivity times λ is 30.6 × 10⁻¹⁶ Ω m² in the ab plane and 90.5 along c, with a harmonic mean of 39.2."]}, "run_times": {"this_property": ["r²SCAN single point with band energies, 5 runs (26 atoms, 300 k-points, spin-polarised): from 30 s (bands at 24 k-points) to 2.8 min (bands at 320 k-points) on 16 vCPUs (AMD EPYC), summing to 8.3 min.", "BoltzTraP2, band interpolation and Boltzmann transport, 3 runs (26 atoms): from 3 s (18 bands, 24 irreducible k-points) to 4 s (20 bands, 148 irreducible k-points) on 4 vCPUs, summing to 10 s.", "Together these used 2.2 vCPU-hours."]}}